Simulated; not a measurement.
{"formula": "C14H9ClN2", "space_group": "P2_1", "property": "band gap under pressure", "method": {"name": "r²SCAN+rVV10, from cells of slightly less and more volume with the shape and atoms relaxed, at 0 K", "program": "dft", "known_error": "In our tests of r²SCAN on nine mostly stiff crystals without moments, the gap's dE/d ln V was on average 1.0 eV from the measured one and its dE/dP 7 meV per GPa, though a soft crystal's error per GPa can be many times that."}, "notes": ["Its molecules, chains or layers are only weakly bound to one another, so the modulus, and any slope per GPa, is rough.", "The remaining notes are on the crystal's structure and ground state.", "In a crystal of molecules, the gap in r²SCAN+rVV10 was typically 35 to 45% narrower than by G₀W₀ in our tests."], "caution": "Some of these results are doubtful; see the notes after them.", "structure": {"cell": {"a": 9.313, "b": 4.698, "c": 12.283, "beta": 103.81}, "sites": [["C", "2a", 0.0224, 0, 0.3782], ["C", "2a", 0.0524, 0.7354, 0.8255], ["C", "2a", 0.0938, 0.9171, 0.2923], ["C", "2a", 0.0964, 0.8672, 0.9314], ["C", "2a", 0.1224, 0.8171, 0.7393], ["C", "2a", 0.205, 0.0705, 0.951], ["C", "2a", 0.2115, 0.6997, 0.312], ["C", "2a", 0.2333, 0.0277, 0.7599], ["C", "2a", 0.2551, 0.553, 0.4139], ["C", "2a", 0.273, 0.1487, 0.8646], ["C", "2a", 0.2831, 0.6371, 0.2267], ["C", "2a", 0.3663, 0.3489, 0.4291], ["C", "2a", 0.3936, 0.4335, 0.2422], ["C", "2a", 0.4359, 0.2879, 0.3436], ["H", "2a", 0.0429, 0.8081, 0.9974], ["H", "2a", 0.0541, 0.9047, 0.4612], ["H", "2a", 0.2032, 0.596, 0.4824], ["H", "2a", 0.2376, 0.1736, 0.0321], ["H", "2a", 0.2512, 0.7514, 0.1482], ["H", "2a", 0.2855, 0.0882, 0.6934], ["H", "2a", 0.3988, 0.2352, 0.508], ["H", "2a", 0.4481, 0.3898, 0.1753], ["H", "2a", 0.4779, 0.6277, 0.6448], ["N", "2a", 0.0552, 0.0357, 0.192], ["N", "2a", 0.0824, 0.6925, 0.6366], ["Cl", "2a", 0.4103, 0.4059, 0.8943]], "relaxed_in": "r²SCAN+rVV10", "starting_structure": "a measured one from the Crystallography Open Database"}, "values": {"gap_slope_with_pressure_meV_per_GPa": -89.8, "gap_slope_with_log_volume_eV": 1.22, "least_direct_gap_slope_with_log_volume_eV": null, "hydrostatic_bulk_modulus_GPa": 13.6}, "ground_state": {"method": "r²SCAN+rVV10", "program": "dft", "energy_above_hull_meV_per_atom": 263, "band_gap_eV": 2.6, "magnetic_order": "none"}, "notes_on_the_results": {"notes": ["With 2% less and more volume (steps of 0.02 in ln V), and the shape and atoms relaxed, the pressure changes by +0.30 and −0.24 GPa, which is a bulk modulus of 13.6 GPa. Each 1% of volume changes a by 0.38%, b by 0.29% and c by 0.32%, and the angles too.", "The r²SCAN+rVV10 gap changes by −25 meV when squeezed and by +24 meV when stretched, so dE/d ln V is 1.22 eV and dE/dP is −89.8 meV per GPa.", "The least direct gap changes by −28 meV when squeezed and by +14 meV when stretched. Those make no single slope. The squeezed side alone gives a dE/d ln V of 1.41 eV and the stretched side 0.71, and neither counts as a result.", "The remaining notes are on the crystal's structure and ground state.", "Its volume ends 6% smaller than in the measured structure from which it began. The calculation leaves out thermal and zero-point expansion."]}, "run_times": {"this_property": ["r²SCAN+rVV10 relaxation in a fixed cell, 9 runs (52 atoms, 72 k-points): from 38 s (1 step) to 2.7 min (8 steps) on 16 vCPUs (Intel Xeon), summing to 13 min.", "r²SCAN+rVV10 single point with band energies, 3 runs (52 atoms, 18 k-points): from 15 s (bands at 38 k-points) to 33 s (bands at 35 k-points) on 16 vCPUs, summing to 75 s.", "Together these used 3.9 vCPU-hours."]}}